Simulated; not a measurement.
{"formula": "Ba3ScZr2O9", "space_group": "P-3m1", "property": "plasma frequency and Fermi velocity", "method": {"name": "r²SCAN", "program": "The DFT code and BoltzTraP2 26.3.1", "known_error": "In our tests on 28 metals, its plasma frequencies missed the measured ones by 13% in the median and were mostly too high, most of all in the magnets Fe and FeSn, at 1.7 and 2.6 times the measured."}, "notes": ["BoltzTraP2 interpolated the bands from 724 irreducible k-points. The sums over the Fermi surface are at 300 K, without spin–orbit coupling. The plasma frequency is Drude's, unscreened. All electrons are taken to have one mean free path λ, which isn't calculated. Correlations that make electrons heavier are left out.", "These are the figures of the magnetic order that is given, and can change much with that order.", "The remaining notes are on the crystal's structure and ground state.", "r²SCAN can give a metal moments that are too large, or that the real one lacks, and can choose the wrong order."], "caution": "The crystal's structure or ground state is in some doubt; see the notes after the results.", "values": {"plasma_frequency_eV": 1.45, "rms_fermi_velocity_1e5_m_per_s": 1.86, "resistivity_times_mean_free_path_1e-16_ohm_m2": 46.4, "lowest_plasma_frequency_eV": 1.33, "highest_plasma_frequency_eV": 1.5, "resistivity_times_mean_free_path_along_best_axis_1e-16_ohm_m2": 43.4, "resistivity_times_mean_free_path_along_worst_axis_1e-16_ohm_m2": 53.9, "spin_polarisation_of_current_percent": -100}, "structure": {"cell": {"a": 5.938, "c": 7.279}, "sites": [["Ba", "1a", 0, 0, 0], ["Ba", "2d", "1/3", "2/3", 0.337], ["Sc", "1b", 0, 0, 0.5], ["Zr", "2d", "1/3", "2/3", 0.8305], ["O", "3e", 0.5, 0, 0], ["O", "6i", 0.1672, 0.8328, 0.6674]], "relaxed_in": "r²SCAN", "starting_structure": "a calculated one from the Alexandria database"}, "ground_state": {"method": "r²SCAN", "program": "dft", "energy_above_hull_meV_per_atom": 33, "magnetic_order": "ferromagnetic", "kind_of_order_is_decided_in_this_method": false}, "notes_on_the_results": {"notes": ["The plasma frequency is 1.50 eV in the ab plane and 1.33 along c, with a root mean square of 1.45.", "The resistivity times λ is 43.4 × 10⁻¹⁶ Ω m² in the ab plane and 53.9 along c, with a harmonic mean of 46.4.", "The mean plasma frequency is 0.07 eV for the majority spin and 1.44 eV for the minority spin, which add in squares. In these sums the two spins have 0.00 and 0.34 states per eV and atom. With one relaxation time, the current's spin polarisation is 100%, in favour of the minority spin.", "The remaining notes are on the crystal's structure and ground state.", "The magnetic order is undecided, since the lowest states are too close to rank with confidence.", "The ground state's Fermi level lies about 0.2 eV below a gap of about 3.9 eV, with 1 hole between them for every 15 atoms. The crystal's carriers and moments are those of holes in its anions' p bands. A functional without exact exchange spreads such holes too far, and so can a hybrid on the same symmetric structure. A real crystal would probably trap them, on single anions or in bonds between two, and not be a magnetic metal."]}, "run_times": {"this_property": ["r²SCAN single point with band energies, 8 runs (15 atoms, 525 k-points, spin-polarised): from 21 s (bands at 55 k-points) to 40 s (bands at 320 k-points) on 16 vCPUs (AMD EPYC), summing to 4.1 min.", "BoltzTraP2, band interpolation and Boltzmann transport, 4 runs (15 atoms, 16 bands): from 5 s (55 irreducible k-points) to 8 s (724 irreducible k-points) on 4 vCPUs (AMD EPYC), summing to 26 s.", "Together these used 67 vCPU-minutes."]}}